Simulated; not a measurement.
{"title": "Diffusion of Hf through ScAl, by Sc vacancies", "series": ["Guests in ScAl, on the Sc site", "Hf in intermetallic compounds, on a host atom's site"], "method": "Plane-wave PAW DFT in our DFT code, in a neutral periodic cell of the ideal crystal, of fixed size, at 0 K, with no zero-point energy or spin–orbit coupling. The learned potential PET-OMat-S 1.0 proposed starting structures, and gives none of the values. r²SCAN relaxed them with quicker settings: a 2×2×2 k-mesh, a smearing of 0.2 eV, coarser grids, larger cores for a host's late metals, and plane waves that fade out around 390 eV. r²SCAN's energies are single points at those structures, on a 5×5×5 mesh (interpolated from a coarser one) with that cutoff at 390 eV and a search for lower electronic and magnetic states, and are extrapolated from a smearing of 0.1 eV to none. PBEsol, RPBE and optB86b-vdW gave single points on the coarse mesh, with spin only where r²SCAN has moments and with those structures stretched to each one's own lattice, and take r²SCAN's correction for the mesh.", "search": "The potential found 8 forms and tried 65 paths between them. r²SCAN then made 16 relaxations, screened the saddles that could matter by single points, and made 7 climbing-image elastic bands, from bent starts. No saddle's vibrations were calculated. The search allows one vacancy, within 6.1 Å of the guest, and at most one host atom on a wrong site, so it leaves out clusters of vacancies. This is diffusion through the perfect lattice, while in a real film grain boundaries are often much faster.", "definitions": "The migration barrier is the highest saddle of the lowest path found on which the guest can travel without end, over the defect's lowest form. The pair has to travel as a whole, so the vacancy must also get round the guest, or leave it and come back. A binding energy is positive where the two attract. The activation energies are the highest saddle over the lone guest on its site, with and without the cost of making the vacancy, and hold at low temperature while few guests are paired. But where a vacancy costs less than the binding energy, most guests on these sites are paired in equilibrium, so the one with equilibrium vacancies counts from the pair, and equals the migration barrier. Clusters aren't allowed for. A guest that prefers another sort of site has to pay that difference too. A removed host atom goes to a reservoir at either of two limits. Each is where the host meets that pure element (hexagonal close-packed Sc; face-centred cubic Al) or, if that comes first, where the other element's vacancies cost nothing. Each method has its own limits, which are named as in r²SCAN. These are outer bounds, which ignore antisites, the host's other compounds and any that the guest would form. A relaxation volume is by how much the defect would swell a free crystal, and directions are on the conventional cell's three axes.", "known_errors": "Against measurements, the main method's activation energies with equilibrium vacancies, taken at a pure element's chemical potential or midway between the two and not at these records' narrower limits, were 51% off on average (2.25 eV, and at worst 101% too high, for Mo in MoSi₂) for 10 cases in TiC, ZrC, NbC, NiAl, MoSi₂, TiSi₂, CoSi₂ and TiN, and 9 were too high. That misses our mark for the values. The other functionals erred alike. The cell's size and the search's limits explain a part. The rest, which wasn't tested, is probably that real samples are off stoichiometry, and diffuse by clusters of defects or along boundaries. So diffusion in a real film may be many decades faster. The barrier wasn't checked apart from the other terms. In tests, a final mesh 1.6 times as dense moved 9 barriers by 0.01 eV on average (0.4% of their size, and 0.03 eV at most), and 21 vacancies' formation energies by 0.03 eV on average (1.4% of their size, and 0.13 eV at most). Cells of twice the size moved 14 barriers by 0.09 eV on average (3.0% of their size, and 0.39 eV at most), and 12 vacancies' formation energies by 0.07 eV on average (2.3% of their size, and 0.29 eV at most). VASP in our DFT code's place moved 7 barriers by 0.01 eV on average (0.3% of their size, and 0.02 eV at most), and 4 vacancies' formation energies by 0.01 eV on average (0.3% of their size, and 0.02 eV at most). The search can miss a lower path or form. Of 53 routes that a test searched again, twice as hard and with other potentials, 4 ended with a saddle or a resting form over 0.1 eV lower, and 2 with one that much higher, by up to 23% of the barrier. Binding energies are less sure in proportion. The denser mesh moved 7 of them by 0.03 eV on average (9% of their size, and 0.06 eV at most), and the larger cells moved 10 by 0.04 eV (10%, and 0.14 eV at most).", "doubts": ["Some of these results are doubtful; see the notes after them."], "host": {"name": "ScAl", "structure": "CsCl type", "space_group": "Pm-3m (221)", "r²SCAN lattice constants, Å": [3.371, 3.371, 3.371], "r²SCAN bulk modulus, GPa": 81, "supercell": "108 sites, at least 14.3 Å from their images", "formation energy, eV per atom": {"r²SCAN": -0.49, "PBEsol": -0.47, "RPBE": -0.43, "optB86b-vdW": -0.48}, "r²SCAN mean Bader charges, e": {"Sc": 1.28, "Al": -1.28}, "r²SCAN chemical potentials, in eV from the pure elements'": {"Sc-rich": {"Sc": 0.0, "Al": -0.98}, "Al-rich": {"Sc": -0.98, "Al": 0.0}}}, "values": {"migration barrier, eV": {"r²SCAN": 1.72, "PBEsol": 1.84, "RPBE": 1.49, "optB86b-vdW": 1.68}, "vacancy's formation energy, eV": {"against pure Sc": {"r²SCAN": 1.25, "PBEsol": 1.28, "RPBE": 1.04, "optB86b-vdW": 1.15}, "Sc-rich": {"r²SCAN": 1.25, "PBEsol": 1.28, "RPBE": 1.04, "optB86b-vdW": 1.15}, "Al-rich": {"r²SCAN": 0.26, "PBEsol": 0.35, "RPBE": 0.17, "optB86b-vdW": 0.2}}, "activation energy with equilibrium vacancies, eV": {"Sc-rich": {"r²SCAN": 2.91, "PBEsol": 3.07, "RPBE": 2.47, "optB86b-vdW": 2.78}, "Al-rich": {"r²SCAN": 1.93, "PBEsol": 2.13, "RPBE": 1.6, "optB86b-vdW": 1.83}}, "binding energy of the lowest pair, eV": {"r²SCAN": 0.06, "PBEsol": 0.05, "RPBE": 0.06, "optB86b-vdW": 0.05}, "activation energy at a fixed concentration of vacancies, eV": {"r²SCAN": 1.66, "PBEsol": 1.78, "RPBE": 1.43, "optB86b-vdW": 1.63}, "r²SCAN binding energy of a pair 5.84 Å apart, eV": 0.01, "the path's highest hop that moves the guest": {"in which": "the guest moves 3.61 Å", "its top over the lowest pair, eV": {"r²SCAN": 1.72, "PBEsol": 1.84, "RPBE": 1.49, "optB86b-vdW": 1.68}}, "directions": "That barrier is for travel in all three dimensions.", "agreement": "r²SCAN, PBEsol, RPBE and optB86b-vdW put the migration barrier from 1.49 to 1.84 eV, a spread of 20% of r²SCAN's value."}, "rates": {"about": "Each is log₁₀ of a rate in s⁻¹, as ν exp(−E/kT) with that functional's energy. ν is 1.8 THz, the frequency in a sine-shaped well of the limiting hop's r²SCAN height, length and mass. That leaves out the entropy and the number of equivalent hops, which can add two or more decades, and an error of 0.1 eV is 0.75 decades at 400 °C.", "one pair's passages over the highest saddle": {"100 °C": {"r²SCAN": -11.0, "PBEsol": -12.6, "RPBE": -7.9, "optB86b-vdW": -10.5}, "400 °C": {"r²SCAN": -0.6, "PBEsol": -1.5, "RPBE": 1.1, "optB86b-vdW": -0.3}, "800 °C": {"r²SCAN": 4.2, "PBEsol": 3.6, "RPBE": 5.3, "optB86b-vdW": 4.4}}}, "the lowest form, in r²SCAN": {"form": "The guest is on a site of Sc, 0.12 Å from its centre. Empty site: Sc (3.5 Å from the guest).", "guest's nearest atoms' distances, Å": {"Al": [2.88, 2.88, 2.88, 2.88, 2.89, 2.89, 2.89, 2.89], "Sc": [3.29, 3.29, 3.29, 3.29, 3.3]}, "guest's Bader charge, e": 0.57, "guest's Bader volume, Å³": 19.5, "guest's moment, μB": 0.0, "relaxation volume, Å³": -12.3, "atoms around the guest (x y z from it, Å)": "Al 1.69 1.69 -1.61; Al -1.69 1.69 -1.61; Al 1.68 -1.69 -1.61; Al -1.69 -1.69 -1.61; Al 1.46 1.46 2.02; Al -1.46 1.46 2.02; Al -1.46 -1.46 2.02; Al 1.46 -1.46 2.02; Sc -3.28 0.00 0.19; Sc 3.28 0.00 0.19; Sc 0.00 3.29 0.20; Sc 0.00 -3.29 0.20; Sc 0.00 0.00 -3.30"}, "the highest saddle, in r²SCAN": {"on a hop in which": "the guest moves 3.61 Å", "guest's nearest atoms' distances, Å": {"Al": [2.71, 2.71, 2.71, 2.71, 3.51, 3.51, 3.51, 3.51, 3.51, 3.51, 3.51, 3.51]}, "guest's Bader charge, e": 0.65, "guest's Bader volume, Å³": 20.9, "guest's moment, μB": 0.0, "relaxation volume, Å³": -2.6, "atoms around the guest (x y z from it, Å)": "Al 1.92 -1.92 0.00; Al -1.92 -1.92 0.00; Al 1.92 1.92 0.00; Al -1.92 1.92 0.00; Al -1.38 -1.38 -2.91; Al -1.38 1.38 -2.92; Al 1.38 1.38 -2.92; Al -1.38 1.38 2.92"}, "path": {"about": "Energies here are r²SCAN's with the quicker settings, over form A, which is the lowest with the final ones. These hops can be repeated without end, and each round advances the guest by 2.38 Å along [1 0 -1] on average.", "forms": {"A": {"energy, eV": 0.0, "form": "The guest is on a site of Sc, 0.12 Å from its centre. Empty site: Sc (3.5 Å from the guest)."}, "B": {"energy, eV": 0.0, "form": "The guest is on a site of Sc, 0.1 Å from its centre. Empty site: Sc (4.7 Å from the guest)."}}, "hops": [{"from": "A", "to": "B", "in which": "an atom of Sc moves 3.63 Å", "top, eV": 1.41}, {"from": "B", "to": "A", "in which": "an atom of Sc moves 3.63 Å", "top, eV": 1.41}, {"from": "A", "to": "A", "in which": "the guest moves 3.61 Å", "top, eV": 1.64}]}, "notes_on_the_results": {"doubts": ["With the highest saddle the whole cell distorts (its far half by 0.19 Å), so that energy may depend much on the cell's size."]}, "run_times": ["r²SCAN relaxation of the perfect supercell, in our DFT code (108 atoms): 83 s on 16 vCPUs (AMD EPYC).", "r²SCAN single points at the full cutoff, on the fine mesh with a search for lower electronic states, and on the coarse mesh, in our DFT code, 7 runs (107 to 108 atoms): 26 to 33 s each on one H100.", "single points in PBEsol, RPBE, optB86b-vdW, in our DFT code, 4 runs (107 to 108 atoms): 10 to 30 s each on one H100.", "relaxations of a reference crystal or molecule in each functional, in our DFT code, 8 runs (1 to 2 atoms): 5 to 22 s each on 8 vCPUs (AMD EPYC, Intel Xeon).", "a search for forms and paths with the learned potential PET-OMat-S 1.0, which only proposes structures (107 atoms): 315 s on 8 vCPUs (Intel Xeon).", "a stretch of the search for the lowest path, which is many r²SCAN relaxations and elastic bands, in our DFT code (107 atoms): 207 s on one H100.", "a search for single sites' forms with the learned potential PET-OMat-S 1.0, which only proposes structures, 2 runs (107 to 108 atoms): 40 to 115 s each on 4 vCPUs (Intel Xeon).", "r²SCAN relaxations of one site, in our DFT code, 2 runs (107 to 108 atoms): 72 to 159 s each on 8 vCPUs (AMD EPYC, AMD EPYC 9755)."]}